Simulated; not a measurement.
{"formula": "NaPmCr2O8", "space_group": "I-4m2", "property": "Bader charges", "method": {"name": "r²SCAN, with Bader's analysis of the density", "program": "our DFT code", "known_error": "In our tests on ten compounds of lanthanides with 4f in the core, our DFT code's charge on the lanthanide was 0.03 to 0.08 e higher than VASP's, and no other element's differed by more."}, "notes": ["A Bader charge is not an oxidation state: in a salt it's usually smaller, and in an alloy it also counts how the atoms share the space.", "Our own script averages the atoms' charges, and gives any maximum of the density on a bond between two like atoms of a non-metal or metalloid to those atoms.", "The remaining notes are on the crystal's structure and ground state.", "Pm is calculated as trivalent, with its 4f electrons held in the core, so their moment and levels are left out. Its PAW file is pslibrary's, regenerated with an added f projector that was set by agreement with VASP.", "The gap in r²SCAN is usually too narrow, but the 4f levels that are left out, above all Pr's and Tb's, can really lie inside a wide gap, and make the real one narrower still."], "values": {"mean_charges_e": {"Na": 0.91, "Pm": 2.31, "Cr": 2.2, "O": -0.95}, "mean_basin_volumes_Å3": {"Na": 8.1, "Pm": 15.5, "Cr": 7.0, "O": 16.1}}, "structure": {"cell": {"a": 7.268, "c": 6.291}, "sites": [["Na", "2a", 0, 0, 0], ["Pm", "2c", 0, 0.5, 0.25], ["Cr", "2b", 0, 0, 0.5], ["Cr", "2d", 0, 0.5, 0.75], ["O", "8i", 0.1818, 0, 0.6537], ["O", "8i", 0.3235, 0, 0.0873]], "relaxed_in": "r²SCAN", "starting_structure": "a calculated one from the Alexandria database"}, "ground_state": {"method": "r²SCAN", "program": "our DFT code", "energy_above_hull_meV_per_atom": 0, "magnetic_order_without_4f_moments": "none"}, "run_times": {"this_property": ["Our DFT code, r²SCAN single point with Bader charges (12 atoms, 6×6×6 k-mesh): 24 s on 4 vCPUs (Intel Xeon)."]}}